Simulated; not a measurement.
{"material": "amorphous LaYO₃ on InGaAs₂", "family": "amorphous insulators on silicon, germanium and other cubic channels", "design": {"channel": "InGaAs2", "host": "La", "guest": "Y", "share": 0.5, "nitrogen": 0}, "what": "one periodic stack of amorphous LaYO₃ and InGaAs₂(001), with two interfaces", "formula": "Ga24In24La26Y26As40O90", "method": "A stack is periodic, with two abrupt interfaces on InGaAs₂(001), and has no native oxide, interlayer, hydrogen or fixed charge. Both of the channel's faces end in Ga and In. The insulator has just enough extra anions to take the electrons of the faces' cut bonds. The channel is an unstrained, ordered cell of eight atoms, and not a random alloy. The insulator was melted and quenched between the faces by the learned potential PET-MAD, with every mass set to 25 u, under restraints that keep the channel whole, its back bonds free of anions, the anions apart and the film unpolarised. Then r²SCAN relaxed it for up to about eight steps at one k-point, with the channel's inner planes held, and lined up the two sides by the potentials at their atoms. The insulator's edges are medians over 6 cells of the glass alone, which PET-MAD quenched and r²SCAN relaxed. They are from PBE0 with 1/ε∞ of exact exchange, in one snapshot of PET-MAD's zero-point and 300 K vibrations. The channel's edges are HSE06's at r²SCAN's lattice, with the valence edge raised as spin–orbit coupling raises r²SCAN's. The code is our DFT code, but for the channel's lattice and spin–orbit shift and the glass's ε∞, which are VASP's.", "check_against_measurements": {"summary": "This method failed its check, against internal photoemission from one group on 12 channels and photoemission from seven groups on silicon. Between channels, a change in the insulator's conduction edge over the channel's valence edge was 0.68 eV off (root mean square), where 0.5 was allowed and predicting no change gives 0.70. A change of insulator was 0.69 eV off for electrons, against 0.64, and 0.87 for holes, against 0.92. Without silica, both were about twice as far off as predicting no change. Against internal photoemission, the conduction edges of insulators other than silica lay 0.5 eV too low on silicon, on average, and 0.5 eV too high on germanium. Barriers for holes were 0.7 eV too high on average, and Al₂O₃'s and HfO₂'s on silicon 0.9 to 2.3 eV too high. Nine of the alloy channels weren't compared, SiGe among them. The channel's gap, which the barrier for electrons subtracts, is unchecked, as are the density, the permittivity and the bonds.", "properties": {}}, "caveats": ["The potential feels no long-range field, and it sets where the ions near the interface end up, and so the interface's dipole. Melting eight pairs again in r²SCAN moved their mean barriers by up to 0.7 eV, and the standard errors leave that out.", "A stack has a gap if r²SCAN gives it over 0.3 eV at its one k-point. The others are averaged in, and the mean is unsound if they are the majority.", "By our own rule, a cell is partly crystallised if its cations' strongest Bragg peak is over half a perfect crystal's. Glassy ones have 0.15 to 0.4 of it, and some lie between.", "The hybrid's gaps of these glasses can miss those of real films by about 2 eV either way. Silica's is 9.9 eV against a measured 8.9 (Afanas'ev and Stesmans, 2000)."], "this_stack": {"electron_barrier_ev": 2.429, "hole_barrier_ev": 2.436, "r2scan_gap_at_one_k_point_ev": 1.598}, "mean_of_all_stacks": {"electron_barrier_ev": 2.634, "hole_barrier_ev": 2.231, "percent_with_a_gap": 100.0}, "partly_crystallised": false, "strongest_bragg_peak_of_the_cations": 0.237, "mean_atom_of_the_channel_faces": {"bonds_to_insulator_anions": 2.125, "bonds_to_insulator_cations": 0.062, "bonds_along_the_face": 0.0, "share_with_under_four_bonds": 0.062}, "largest_force_left_ev_angstrom": 0.421, "quench_ps": 13.8, "structure_from_learned_potential": {"lattice_angstrom": [[11.782, 0.0, 0.0], [0.0, 11.782, 0.0], [0.0, 0.0, 34.028]], "sites_fractional": [["Ga", 0.0185, 0.0025, 0.4359], ["In", 0.2943, 0.2858, 0.4321], ["Ga", 0.0196, 0.5105, 0.4283], ["In", 0.2366, 0.7407, 0.4247], ["Ga", 0.5337, 0.0123, 0.4316], ["In", 0.7299, 0.2532, 0.4374], ["Ga", 0.5135, 0.5013, 0.4291], ["In", 0.8045, 0.7958, 0.4438], ["As", 0.1276, 0.3724, 0.3886], ["As", 0.3983, 0.1293, 0.3916], ["As", 0.1161, 0.8839, 0.3854], ["As", 0.3971, 0.6339, 0.3893], ["As", 0.6215, 0.3763, 0.3861], ["As", 0.8921, 0.1383, 0.3967], ["As", 0.6362, 0.8709, 0.3925], ["As", 0.8886, 0.6377, 0.3919], ["Ga", 0.0027, 0.2509, 0.3469], ["In", 0.2577, 0.0085, 0.346], ["Ga", 0.0005, 0.7526, 0.3449], ["In", 0.2567, 0.5067, 0.3458], ["Ga", 0.5036, 0.2526, 0.3446], ["In", 0.7593, 0.0088, 0.3487], ["Ga", 0.5111, 0.7585, 0.3461], ["In", 0.7586, 0.5096, 0.3465], ["As", 0.1151, 0.125, 0.303], ["As", 0.385, 0.375, 0.303], ["As", 0.1151, 0.625, 0.303], ["As", 0.385, 0.875, 0.303], ["As", 0.6151, 0.125, 0.303], ["As", 0.885, 0.375, 0.303], ["As", 0.6151, 0.625, 0.303], ["As", 0.885, 0.875, 0.303], ["Ga", 0.0, 0.0, 0.2597], ["In", 0.25, 0.25, 0.2597], ["Ga", 0.0, 0.5, 0.2597], ["In", 0.25, 0.75, 0.2597], ["Ga", 0.5, 0.0, 0.2597], ["In", 0.75, 0.25, 0.2597], ["Ga", 0.5, 0.5, 0.2597], ["In", 0.75, 0.75, 0.2597], ["As", 0.1151, 0.375, 0.2164], ["As", 0.385, 0.125, 0.2164], ["As", 0.1151, 0.875, 0.2164], ["As", 0.385, 0.625, 0.2164], ["As", 0.6151, 0.375, 0.2164], ["As", 0.885, 0.125, 0.2164], ["As", 0.6151, 0.875, 0.2164], ["As", 0.885, 0.625, 0.2164], ["Ga", 0.0, 0.25, 0.1731], ["In", 0.25, 0.0, 0.1731], ["Ga", 0.0, 0.75, 0.1731], ["In", 0.25, 0.5, 0.1731], ["Ga", 0.5, 0.25, 0.1731], ["In", 0.75, 0.0, 0.1731], ["Ga", 0.5, 0.75, 0.1731], ["In", 0.75, 0.5, 0.1731], ["As", 0.1151, 0.125, 0.1298], ["As", 0.385, 0.375, 0.1298], ["As", 0.1151, 0.625, 0.1298], ["As", 0.385, 0.875, 0.1298], ["As", 0.6151, 0.125, 0.1298], ["As", 0.885, 0.375, 0.1298], ["As", 0.6151, 0.625, 0.1298], ["As", 0.885, 0.875, 0.1298], ["Ga", 0.0076, 0.9952, 0.0853], ["In", 0.2455, 0.2517, 0.0852], ["Ga", 0.9979, 0.5023, 0.0873], ["In", 0.2411, 0.7603, 0.0851], ["Ga", 0.5038, 0.999, 0.086], ["In", 0.7419, 0.2562, 0.0857], ["Ga", 0.4935, 0.5062, 0.0888], ["In", 0.7504, 0.7543, 0.0859], ["As", 0.1081, 0.3784, 0.0434], ["As", 0.3928, 0.1286, 0.041], ["As", 0.1327, 0.898, 0.037], ["As", 0.3721, 0.6201, 0.0442], ["As", 0.6096, 0.3937, 0.0442], ["As", 0.8809, 0.1246, 0.0443], ["As", 0.6244, 0.8894, 0.0383], ["As", 0.8863, 0.6277, 0.0437], ["Ga", 0.9647, 0.271, 0.0027], ["In", 0.3308, 0.0314, 0.9765], ["Ga", 0.0042, 0.7611, 0.0063], ["In", 0.2391, 0.4909, 0.9944], ["Ga", 0.476, 0.2879, 0.0032], ["In", 0.7896, 0.9979, 0.9908], ["Ga", 0.5316, 0.7172, 0.0159], ["In", 0.7487, 0.5071, 0.998], ["Y", 0.014, 0.4921, 0.5662], ["Y", 0.3449, 0.5443, 0.7281], ["O", 0.0995, 0.281, 0.7858], ["O", 0.5926, 0.0, 0.8639], ["La", 0.0009, 0.0396, 0.6921], ["Y", 0.8138, 0.7796, 0.5441], ["O", 0.3919, 0.3848, 0.7582], ["O", 0.1329, 0.5912, 0.5279], ["O", 0.4165, 0.869, 0.6834], ["La", 0.8663, 0.3473, 0.6594], ["O", 0.3425, 0.3478, 0.9803], ["Y", 0.8172, 0.5468, 0.7785], ["O", 0.3355, 0.4211, 0.5535], ["O", 0.524, 0.5752, 0.7112], ["O", 0.2291, 0.9196, 0.7949], ["O", 0.9845, 0.0151, 0.8773], ["Y", 0.4474, 0.447, 0.9308], ["La", 0.2839, 0.9877, 0.5018], ["Y", 0.0651, 0.4317, 0.8303], ["O", 0.7017, 0.3468, 0.4898], ["O", 0.2127, 0.8264, 0.4782], ["O", 0.7063, 0.861, 0.4927], ["O", 0.9625, 0.9693, 0.6258], ["Y", 0.158, 0.6071, 0.9144], ["La", 0.5792, 0.357, 0.7287], ["O", 0.3763, 0.8786, 0.5525], ["La", 0.5994, 0.1028, 0.7999], ["Y", 0.4939, 0.884, 0.8944], ["O", 0.6113, 0.5881, 0.4581], ["O", 0.7849, 0.1217, 0.8457], ["O", 0.8891, 0.8519, 0.9785], ["O", 0.006, 0.4103, 0.6225], ["O", 0.8793, 0.6805, 0.4901], ["Y", 0.4877, 0.6997, 0.6658], ["Y", 0.7702, 0.527, 0.4898], ["Y", 0.7796, 0.9458, 0.8731], ["O", 0.9981, 0.2174, 0.9527], ["O", 0.5237, 0.3319, 0.6614], ["O", 0.2529, 0.3461, 0.6298], ["O", 0.6518, 0.9334, 0.7692], ["O", 0.6232, 0.6521, 0.9802], ["Y", 0.2324, 0.2687, 0.5724], ["La", 0.6014, 0.1654, 0.9096], ["Y", 0.267, 0.4972, 0.4977], ["Y", 0.9077, 0.177, 0.8953], ["O", 0.6365, 0.1097, 0.4562], ["O", 0.196, 0.0708, 0.5654], ["O", 0.2057, 0.046, 0.9362], ["O", 0.2236, 0.2999, 0.4883], ["La", 0.5914, 0.1978, 0.6149], ["O", 0.7704, 0.0443, 0.9305], ["O", 0.1056, 0.0834, 0.471], ["La", 0.3414, 0.9805, 0.6058], ["Y", 0.9267, 0.4287, 0.9256], ["O", 0.3785, 0.6382, 0.5111], ["O", 0.2664, 0.699, 0.7527], ["O", 0.9492, 0.0532, 0.7609], ["Y", 0.7239, 0.0426, 0.5111], ["Y", 0.0581, 0.7363, 0.4965], ["O", 0.1152, 0.4462, 0.9469], ["O", 0.194, 0.0808, 0.7111], ["O", 0.1318, 0.6099, 0.6035], ["Y", 0.418, 0.4351, 0.6229], ["O", 0.1684, 0.4744, 0.7185], ["O", 0.9416, 0.8938, 0.4638], ["O", 0.9992, 0.2427, 0.7028], ["O", 0.7469, 0.4939, 0.6388], ["O", 0.8041, 0.5608, 0.9406], ["La", 0.9933, 0.0218, 0.5625], ["La", 0.5283, 0.7487, 0.494], ["O", 0.0047, 0.5473, 0.8805], ["O", 0.4105, 0.4118, 0.4577], ["O", 0.9726, 0.8584, 0.8089], ["O", 0.4358, 0.7678, 0.8484], ["La", 0.0569, 0.8971, 0.9265], ["O", 0.0016, 0.6218, 0.6728], ["O", 0.3408, 0.3393, 0.894], ["La", 0.0644, 0.6597, 0.7354], ["O", 0.7888, 0.2322, 0.6103], ["O", 0.641, 0.1743, 0.5444], ["O", 0.135, 0.7681, 0.8771], ["O", 0.8598, 0.6914, 0.7377], ["O", 0.4909, 0.6153, 0.6063], ["O", 0.8865, 0.8064, 0.8976], ["O", 0.5501, 0.2962, 0.9551], ["La", 0.5849, 0.975, 0.7035], ["O", 0.702, 0.257, 0.7782], ["O", 0.4684, 0.0172, 0.9386], ["Y", 0.9557, 0.7077, 0.8476], ["La", 0.8317, 0.8752, 0.7606], ["Y", 0.7706, 0.7343, 0.9429], ["La", 0.2628, 0.9014, 0.7266], ["La", 0.2618, 0.7347, 0.8229], ["O", 0.6717, 0.6565, 0.5336], ["O", 0.5365, 0.1425, 0.7334], ["O", 0.5842, 0.3908, 0.5746], ["O", 0.8017, 0.4305, 0.7244], ["O", 0.1372, 0.6027, 0.4484], ["O", 0.8816, 0.3946, 0.812], ["O", 0.0467, 0.2972, 0.8785], ["O", 0.3281, 0.5661, 0.662], ["Y", 0.7915, 0.2911, 0.5497], ["La", 0.6048, 0.6542, 0.8433], ["O", 0.0542, 0.317, 0.5461], ["O", 0.9446, 0.4249, 0.4664], ["O", 0.0061, 0.5893, 0.7964], ["O", 0.0851, 0.8469, 0.7012], ["O", 0.0794, 0.7158, 0.9604], ["Y", 0.7645, 0.9151, 0.6307], ["La", 0.1966, 0.2725, 0.7297], ["O", 0.7944, 0.9564, 0.564], ["O", 0.2385, 0.5275, 0.839], ["O", 0.3198, 0.5742, 0.945], ["O", 0.2329, 0.8315, 0.6155], ["La", 0.1866, 0.2621, 0.9281], ["La", 0.0711, 0.0188, 0.8139], ["Y", 0.7133, 0.3444, 0.8378], ["O", 0.5499, 0.2514, 0.8482], ["O", 0.5153, 0.5027, 0.8744], ["La", 0.0468, 0.7756, 0.6297], ["O", 0.0065, 0.8269, 0.5505], ["O", 0.8643, 0.3777, 0.9858], ["O", 0.6498, 0.4949, 0.804], ["O", 0.4541, 0.943, 0.471], ["La", 0.8968, 0.2541, 0.7637], ["O", 0.7865, 0.3186, 0.8971], ["O", 0.7829, 0.7006, 0.8201], ["La", 0.3967, 0.3964, 0.8342], ["Y", 0.6642, 0.5528, 0.5866], ["Y", 0.0347, 0.2591, 0.4867], ["O", 0.8273, 0.7397, 0.6089], ["La", 0.4992, 0.3059, 0.5232], ["O", 0.5994, 0.0139, 0.6343], ["La", 0.7921, 0.6406, 0.6765], ["Y", 0.1463, 0.4925, 0.6536], ["O", 0.8806, 0.1561, 0.5149], ["O", 0.6506, 0.7935, 0.8982], ["La", 0.3008, 0.6821, 0.574], ["O", 0.8287, 0.4786, 0.5504], ["O", 0.4093, 0.1926, 0.574], ["O", 0.8038, 0.9635, 0.693], ["O", 0.6542, 0.7823, 0.6655]]}, "structure_after_r2scan": {"lattice_angstrom": [[11.782, 0.0, 0.0], [0.0, 11.782, 0.0], [0.0, 0.0, 34.028]], "sites_fractional": [["Ga", 0.9989, 0.9958, 0.4363], ["In", 0.29, 0.272, 0.4314], ["Ga", 0.0162, 0.4966, 0.429], ["In", 0.2301, 0.7271, 0.4268], ["Ga", 0.525, 0.9999, 0.4312], ["In", 0.7202, 0.2411, 0.4363], ["Ga", 0.5083, 0.4934, 0.4303], ["In", 0.7911, 0.7824, 0.4444], ["As", 0.1266, 0.3647, 0.3881], ["As", 0.3954, 0.121, 0.3902], ["As", 0.1071, 0.8737, 0.3884], ["As", 0.3941, 0.6293, 0.3899], ["As", 0.6163, 0.3708, 0.3861], ["As", 0.8873, 0.1369, 0.3952], ["As", 0.6323, 0.8638, 0.3915], ["As", 0.8872, 0.6309, 0.3928], ["Ga", 0.9999, 0.2487, 0.3463], ["In", 0.2491, 0.9999, 0.3474], ["Ga", 0.9966, 0.7479, 0.3453], ["In", 0.2542, 0.5035, 0.3464], ["Ga", 0.4998, 0.2489, 0.3444], ["In", 0.755, 0.0041, 0.3488], ["Ga", 0.5073, 0.7551, 0.3462], ["In", 0.755, 0.5056, 0.3473], ["As", 0.1151, 0.125, 0.303], ["As", 0.385, 0.375, 0.303], ["As", 0.1151, 0.625, 0.303], ["As", 0.385, 0.875, 0.303], ["As", 0.6151, 0.125, 0.303], ["As", 0.885, 0.375, 0.303], ["As", 0.6151, 0.625, 0.303], ["As", 0.885, 0.875, 0.303], ["Ga", 0.0, 0.0, 0.2597], ["In", 0.25, 0.25, 0.2597], ["Ga", 0.0, 0.5, 0.2597], ["In", 0.25, 0.75, 0.2597], ["Ga", 0.5, 0.0, 0.2597], ["In", 0.75, 0.25, 0.2597], ["Ga", 0.5, 0.5, 0.2597], ["In", 0.75, 0.75, 0.2597], ["As", 0.1151, 0.375, 0.2164], ["As", 0.385, 0.125, 0.2164], ["As", 0.1151, 0.875, 0.2164], ["As", 0.385, 0.625, 0.2164], ["As", 0.6151, 0.375, 0.2164], ["As", 0.885, 0.125, 0.2164], ["As", 0.6151, 0.875, 0.2164], ["As", 0.885, 0.625, 0.2164], ["Ga", 0.0, 0.25, 0.1731], ["In", 0.25, 0.0, 0.1731], ["Ga", 0.0, 0.75, 0.1731], ["In", 0.25, 0.5, 0.1731], ["Ga", 0.5, 0.25, 0.1731], ["In", 0.75, 0.0, 0.1731], ["Ga", 0.5, 0.75, 0.1731], ["In", 0.75, 0.5, 0.1731], ["As", 0.1151, 0.125, 0.1298], ["As", 0.385, 0.375, 0.1298], ["As", 0.1151, 0.625, 0.1298], ["As", 0.385, 0.875, 0.1298], ["As", 0.6151, 0.125, 0.1298], ["As", 0.885, 0.375, 0.1298], ["As", 0.6151, 0.625, 0.1298], ["As", 0.885, 0.875, 0.1298], ["Ga", 0.0089, 0.9937, 0.0852], ["In", 0.2456, 0.2515, 0.0852], ["Ga", 0.9985, 0.4995, 0.0869], ["In", 0.2488, 0.7519, 0.085], ["Ga", 0.5023, 0.9999, 0.0863], ["In", 0.7425, 0.2534, 0.0853], ["Ga", 0.4939, 0.5039, 0.0877], ["In", 0.7524, 0.7521, 0.0852], ["As", 0.0991, 0.3677, 0.0433], ["As", 0.3804, 0.1167, 0.0431], ["As", 0.1314, 0.8838, 0.0376], ["As", 0.369, 0.6102, 0.0419], ["As", 0.6001, 0.3799, 0.0438], ["As", 0.8744, 0.1105, 0.045], ["As", 0.624, 0.8888, 0.0399], ["As", 0.8835, 0.6188, 0.0435], ["Ga", 0.9519, 0.2542, 0.0023], ["In", 0.2953, 0.9957, 0.9853], ["Ga", 0.0044, 0.7462, 0.0044], ["In", 0.2223, 0.4746, 0.9918], ["Ga", 0.4595, 0.2699, 0.0042], ["In", 0.7898, 0.9818, 0.9894], ["Ga", 0.5304, 0.7166, 0.0189], ["In", 0.7391, 0.4949, 0.9994], ["Y", 0.0084, 0.4647, 0.5688], ["Y", 0.3248, 0.5169, 0.7296], ["O", 0.0653, 0.2453, 0.791], ["O", 0.5608, 0.9692, 0.8693], ["La", 0.9795, 0.0106, 0.6951], ["Y", 0.8096, 0.7614, 0.5445], ["O", 0.3652, 0.356, 0.761], ["O", 0.1288, 0.5606, 0.5298], ["O", 0.4098, 0.8379, 0.6876], ["La", 0.8474, 0.3213, 0.6612], ["O", 0.3275, 0.3309, 0.9817], ["Y", 0.798, 0.503, 0.7728], ["O", 0.3357, 0.3956, 0.5535], ["O", 0.5027, 0.5459, 0.7138], ["O", 0.2418, 0.8983, 0.7968], ["O", 0.0045, 0.0044, 0.8714], ["Y", 0.4269, 0.4135, 0.9289], ["La", 0.2697, 0.9746, 0.5002], ["Y", 0.0321, 0.4031, 0.8313], ["O", 0.6986, 0.3317, 0.4892], ["O", 0.1989, 0.8084, 0.4807], ["O", 0.6923, 0.8385, 0.494], ["O", 0.9535, 0.9519, 0.6269], ["Y", 0.1399, 0.5757, 0.9107], ["La", 0.5532, 0.3176, 0.7278], ["O", 0.3892, 0.8441, 0.5497], ["La", 0.5723, 0.0749, 0.8032], ["Y", 0.4696, 0.8502, 0.9024], ["O", 0.6065, 0.5758, 0.4601], ["O", 0.7673, 0.0678, 0.8421], ["O", 0.8892, 0.8367, 0.9782], ["O", 0.9898, 0.3891, 0.6258], ["O", 0.8756, 0.6695, 0.4893], ["Y", 0.4753, 0.6685, 0.6676], ["Y", 0.7645, 0.5124, 0.4912], ["Y", 0.7432, 0.8996, 0.8701], ["O", 0.9689, 0.1966, 0.9519], ["O", 0.5109, 0.3003, 0.6591], ["O", 0.2374, 0.3233, 0.6268], ["O", 0.6286, 0.9127, 0.7689], ["O", 0.6312, 0.6508, 0.987], ["Y", 0.2313, 0.2418, 0.5697], ["La", 0.5885, 0.1366, 0.9119], ["Y", 0.265, 0.4719, 0.4983], ["Y", 0.8854, 0.1416, 0.8901], ["O", 0.6251, 0.0996, 0.4564], ["O", 0.1947, 0.0442, 0.5633], ["O", 0.1784, 0.0296, 0.9429], ["O", 0.224, 0.2721, 0.4886], ["La", 0.5826, 0.1708, 0.6114], ["O", 0.762, 0.0171, 0.9291], ["O", 0.0959, 0.0659, 0.4711], ["La", 0.3605, 0.9491, 0.6021], ["Y", 0.9051, 0.3966, 0.9249], ["O", 0.369, 0.6155, 0.5107], ["O", 0.2488, 0.6742, 0.7538], ["O", 0.9168, 0.0177, 0.7627], ["Y", 0.7353, 0.0201, 0.5053], ["Y", 0.058, 0.7025, 0.5], ["O", 0.0948, 0.4216, 0.9464], ["O", 0.1602, 0.0524, 0.7281], ["O", 0.1237, 0.5865, 0.6049], ["Y", 0.4028, 0.4072, 0.6229], ["O", 0.1471, 0.4516, 0.7204], ["O", 0.8882, 0.9217, 0.4643], ["O", 0.9707, 0.2127, 0.7067], ["O", 0.7334, 0.4766, 0.6407], ["O", 0.7845, 0.5362, 0.94], ["La", 0.9883, 0.0045, 0.5635], ["La", 0.5154, 0.7385, 0.499], ["O", 0.9765, 0.5253, 0.8803], ["O", 0.4065, 0.3962, 0.457], ["O", 0.0002, 0.8034, 0.7972], ["O", 0.4165, 0.7326, 0.8556], ["La", 0.0471, 0.8777, 0.9218], ["O", 0.9951, 0.6076, 0.6743], ["O", 0.3143, 0.3099, 0.894], ["La", 0.0445, 0.6458, 0.7389], ["O", 0.7791, 0.2058, 0.6108], ["O", 0.6417, 0.1468, 0.5411], ["O", 0.116, 0.74, 0.8754], ["O", 0.8325, 0.661, 0.7384], ["O", 0.4788, 0.5829, 0.6071], ["O", 0.8756, 0.7891, 0.8966], ["O", 0.5317, 0.2709, 0.956], ["La", 0.5733, 0.9479, 0.7029], ["O", 0.6605, 0.2413, 0.7852], ["O", 0.4332, 0.968, 0.9485], ["Y", 0.9419, 0.6872, 0.8451], ["La", 0.8084, 0.8452, 0.7651], ["Y", 0.7696, 0.7131, 0.9442], ["La", 0.2537, 0.8756, 0.7276], ["La", 0.246, 0.7176, 0.8232], ["O", 0.669, 0.6362, 0.5363], ["O", 0.5238, 0.1178, 0.7329], ["O", 0.5896, 0.3596, 0.5708], ["O", 0.7739, 0.3753, 0.7267], ["O", 0.1358, 0.5854, 0.4498], ["O", 0.8495, 0.361, 0.8148], ["O", 0.0149, 0.2788, 0.8805], ["O", 0.3154, 0.5342, 0.6634], ["Y", 0.7822, 0.2701, 0.55], ["La", 0.589, 0.6375, 0.8465], ["O", 0.0561, 0.2957, 0.547], ["O", 0.9436, 0.4119, 0.4676], ["O", 0.9716, 0.5543, 0.796], ["O", 0.078, 0.8273, 0.6995], ["O", 0.0752, 0.695, 0.9593], ["Y", 0.7535, 0.8975, 0.6285], ["La", 0.1601, 0.2492, 0.7346], ["O", 0.7899, 0.9389, 0.5623], ["O", 0.2115, 0.5006, 0.8425], ["O", 0.3043, 0.5475, 0.9422], ["O", 0.2418, 0.8048, 0.6155], ["La", 0.1592, 0.2323, 0.9279], ["La", 0.0701, 0.9917, 0.8061], ["Y", 0.671, 0.3386, 0.8418], ["O", 0.5267, 0.2195, 0.8534], ["O", 0.5096, 0.4622, 0.8721], ["La", 0.0482, 0.7588, 0.6301], ["O", 0.0024, 0.8077, 0.55], ["O", 0.8552, 0.3655, 0.988], ["O", 0.6447, 0.4965, 0.8058], ["O", 0.4392, 0.9289, 0.4685], ["La", 0.858, 0.2136, 0.769], ["O", 0.7563, 0.2781, 0.8967], ["O", 0.7622, 0.7386, 0.8262], ["La", 0.3652, 0.3718, 0.8341], ["Y", 0.6527, 0.5247, 0.5868], ["Y", 0.0294, 0.2422, 0.4873], ["O", 0.8283, 0.7294, 0.6097], ["La", 0.5008, 0.2751, 0.5194], ["O", 0.5767, 0.9853, 0.6309], ["La", 0.7883, 0.6327, 0.6723], ["Y", 0.1326, 0.4708, 0.6553], ["O", 0.8833, 0.143, 0.5158], ["O", 0.6325, 0.7647, 0.9038], ["La", 0.2971, 0.6526, 0.5749], ["O", 0.8251, 0.4579, 0.5511], ["O", 0.4079, 0.1627, 0.5705], ["O", 0.7847, 0.9329, 0.6921], ["O", 0.6376, 0.7566, 0.6616]]}, "definitions": "The barrier for holes is the channel's valence edge less the insulator's, and that for electrons is the insulator's conduction edge less the channel's. By our own rule, the glass's valence edge passes over one filled level for every 20 anions, which in oxides usually puts it 0.2 to 0.7 eV under the highest, and with nitrogen can put it further. Its conduction edge passes over up to as many empty levels that are spread over fewer than ten atoms.", "run_times": ["r²SCAN and HSE06 on the channel's crystal in our DFT code (8 atoms): 279 s on 16 vCPUs (AMD EPYC).", "melt, quench and vibrations of the glass with PET-MAD, 6 runs (95 atoms): 1,310 to 1,797 s each on 4 vCPUs (AMD EPYC).", "r²SCAN relaxation of the glass in our DFT code, 6 runs (95 atoms): 314 to 618 s each on 16 vCPUs (AMD EPYC, Intel Xeon).", "levels of the glass in our DFT code, once with HSE06 and twice with dielectric-dependent PBE0, 6 runs (95 atoms): 247 to 301 s each on 16 vCPUs (AMD EPYC).", "melt and quench of the insulator on the channel with PET-MAD, 10 runs (230 atoms): 493 to 1,729 s each on 16 vCPUs (AMD EPYC, Intel Xeon).", "r²SCAN relaxation of the stack in our DFT code, 10 runs (230 atoms): 365 to 614 s each on 16 vCPUs (AMD EPYC, Intel Xeon)."]}